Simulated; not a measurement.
{"formula": "Mg2AuAl", "space_group": "P6_3/mmc", "property": "plasma frequency and Fermi velocity", "method": {"name": "r²SCAN", "program": "The DFT code and BoltzTraP2 26.3.1", "known_error": "In our tests on 28 metals, its plasma frequencies missed the measured ones by 13% in the median and were mostly too high, most of all in the magnets Fe and FeSn, at 1.7 and 2.6 times the measured."}, "notes": ["BoltzTraP2 interpolated the bands from 135 irreducible k-points. The sums over the Fermi surface are at 300 K, without spin–orbit coupling. The plasma frequency is Drude's, unscreened. All electrons are taken to have one mean free path λ, which isn't calculated. Correlations that make electrons heavier are left out."], "structure": {"cell": {"a": 4.483, "c": 8.525}, "sites": [["Mg", "4f", "1/3", "2/3", 0.5813], ["Au", "2c", "1/3", "2/3", 0.25], ["Al", "2b", 0, 0, 0.25]], "relaxed_in": "r²SCAN", "starting_structure": "a calculated one from the Alexandria database"}, "values": {"plasma_frequency_eV": 4.93, "rms_fermi_velocity_1e5_m_per_s": 8.22, "resistivity_times_mean_free_path_1e-16_ohm_m2": 18.9, "lowest_plasma_frequency_eV": 3.26, "highest_plasma_frequency_eV": 5.59, "resistivity_times_mean_free_path_along_best_axis_1e-16_ohm_m2": 15.9, "resistivity_times_mean_free_path_along_worst_axis_1e-16_ohm_m2": 31.0}, "ground_state": {"method": "r²SCAN", "program": "dft", "energy_above_hull_meV_per_atom": 8, "magnetic_order": "none"}, "notes_on_the_results": {"notes": ["The plasma frequency is 5.59 eV in the ab plane and 3.26 along c, with a root mean square of 4.93. On their own k-mesh, these sums have 0.26 states per eV and atom at the Fermi level.", "The resistivity times λ is 15.9 × 10⁻¹⁶ Ω m² in the ab plane and 31.0 along c, with a harmonic mean of 18.9."]}, "run_times": {"this_property": ["r²SCAN single point with band energies, 2 runs (8 atoms, 405 k-points): 10 s (bands at 64 k-points) and 11 s (bands at 135 k-points) on 4 vCPUs (AMD EPYC).", "r²SCAN single point with band energies (8 atoms, 405 k-points, bands at 320 k-points): 7 s on 16 vCPUs (AMD EPYC).", "BoltzTraP2, band interpolation and Boltzmann transport, 2 runs (8 atoms, 6 bands): 16 s (135 irreducible k-points) and 17 s (64 irreducible k-points) on 4 vCPUs (AMD EPYC).", "Together these used 5.5 vCPU-minutes."]}}